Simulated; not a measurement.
{"formula": "Sr3Sn4Sb", "space_group": "I4/mcm", "property": "optical response and colour of a metal", "method": {"name": "r²SCAN", "program": "dft", "known_error": "In our tests on 21 metals, its reflectance near 633 nm missed the measured one by 4 percentage points in the median, but by 19 to 28 in copper, TiN and AuAl₂, and in an earlier test by 38 in VN."}, "notes": ["The spectrum is that of independent particles, without local fields or spin–orbit coupling. The free electrons' damping isn't calculated, but taken as 0.1 eV. The transitions between bands are smeared by 0.1 eV, and their lifetimes, which would smooth peaks and dips, are left out.", "A reflectance is a flat surface's at normal incidence, and the colour is that of its mirror reflection in daylight. They and ε are means over polarisations. The film is free-standing and has that mean ε, and the sunlight is AM1.5G. The sphere is far smaller than the wavelength, and a value for a range is a mean over photon energy.", "The lowest plasmon is taken as the first energy at which ε₁ rises through zero with an ε₂ under 2, or under 5 if that zero is sharp. The strongest peak of energy loss can lie far higher. Over 8 eV ε₁ often grazes zero, so the plasmon can be many eV wide, and another zero could have counted. Its energy hasn't been tested against measurement.", "The remaining notes are on the crystal's structure and ground state.", "r²SCAN puts grey tin, the reference for Sn, about 0.1 eV per atom too far below white tin, the metal (against the real difference in Mehl et al., arXiv:2010.07168). So a metal's formation energy can be about 0.1 eV too high for each Sn atom, as our fit to measured intermetallics also finds, with a wide scatter. That changes its energy above the hull only where elemental Sn is a competing phase."], "values": {"unscreened_plasma_energy_of_free_electrons_eV": 2.07, "least_unscreened_plasma_energy_over_polarisations_eV": 1.86, "polarisation_of_plasmon_and_onset": "across c", "lowest_plasmon_eV": 12.35, "interband_onset_eV": null, "reflectance_percent": {"450 nm": 47, "550 nm": 52, "633 nm": 54, "650 nm": 54}, "permittivity_at_633_nm": {"ε1": -0.66, "ε2": 21}, "interband_ε2": {"0.5 eV": 22, "0.75 eV": 12, "1 eV": 19, "1.25 eV": 28, "1.5 eV": 26, "2 eV": 20, "3 eV": 12, "5 eV": 6.3}, "plasmonic_quality_−ε1/ε2_at_633_nm": 0.03, "colour_CIELAB": {"L*": 77, "a*": 1, "b*": 4, "C*": 4}, "sunlight_absorbed_by_an_opaque_piece_percent": 48, "daylight_through_a_10_nm_film_percent": 26, "width_of_hyperbolic_range_eV": 0.0, "absorption_of_a_small_sphere_in_water_um2_per_um3": {"400 to 700 nm": 16, "700 to 1350 nm": 4.3}, "mean_interband_ε2_from_800_to_2500_nm": 21}, "structure": {"cell": {"a": 8.968, "c": 12.803}, "sites": [["Sr", "4a", 0, 0, 0.25], ["Sr", "8h", 0.1666, 0.6666, 0], ["Sn", "16l", 0.1435, 0.6435, 0.3072], ["Sb", "4c", 0, 0, 0]], "relaxed_in": "r²SCAN", "starting_structure": "a calculated one, made by putting other elements into a structure from the Materials Project or the Crystallography Open Database and relaxing it with the learned potential PET-OMat"}, "ground_state": {"method": "r²SCAN", "program": "dft", "energy_above_hull_meV_per_atom": 14, "magnetic_order": "none"}, "notes_on_the_results": {"notes": ["The free electrons' plasma energy is 2.07 eV (2.2 across c and 1.9 along c). The plasmon is given for light polarised across c, where the crystal conducts best. That polarisation's ε₁ first rises through zero at 0.58 eV, but with an ε₂ of 18 that is too damped to count as a plasmon. The lowest zero that is sharp, or has little loss, is the plasmon at 12.35 eV.", "Up to 8 eV, the mean ε₂ of the transitions between bands has a local peak of 29 at 1.3 eV. For light polarised across c, the ε₂ of the transitions between bands is already over 1 at 0.3 eV, the lowest energy that is looked at, so no onset is given. A clear window, in which it stays under 1 just above the plasmon, is looked for only where the plasmon lies under 5 eV.", "At 633 nm, by axis, ε is −2.5 + 25i across c and 3.0 + 13i along c. Depending on the polarisation, it reflects 59% across c and 43% along c, a contrast of 16 points.", "The absorption of a small sphere of it in water has no strong, clear peak between 0.5 and 5 eV, but rises to 81 μm² per μm³ by 5 eV. The sphere's plasmon needs ε₁ near −3.5 and a small ε₂.", "From 1.79 eV to 3.65 eV, ε₁ is negative for one polarisation and positive for another, and that is the widest of several such stretches. But to count as hyperbolic it has to be larger in size than ε₂ in both, and no such range is 0.05 eV wide. Within that stretch it comes nearest at 3.12 eV, where ε is −4.6 + 11i across c and 4.3 + 12i along c."]}, "run_times": {"this_property": ["r²SCAN single point with independent-particle optics (16 atoms, 5×5×5 k-mesh, 270 bands, k·p interpolation between the k-points): 3.5 min on 4 vCPUs (AMD EPYC)."]}}